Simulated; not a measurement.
{"formula": "La2CuZrO6", "space_group": "P2_1/m", "property": "magnetic ordering temperature, exchange couplings and magnons", "method": {"name": "r²SCAN linear response, with a classical Monte Carlo", "program": "The DFT code and UppASD 6.0.2", "known_error": "On insulators it came within a fifth of the measured ordering temperature for 10 of 16 in our first test, but within a quarter for only 3 of 11 in a second, where it gave 0.5 to 5 times the measured one."}, "notes": ["These values belong to the calculated collinear order, which may well not be the real one, and another order would have others.", "The spins are turned slightly, with all the electrons free to relax, and the energy is mapped on E = −Σ J e·e over pairs of unit vectors, so a positive J favours parallel spins.", "The response is on a k-mesh of 54 points, with 412 empty bands and a smearing of 0.05 eV.", "The response leaves out the U with which the crystal was relaxed.", "The Curie–Weiss temperature is much rougher than an ordering temperature, and can have the wrong sign where couplings compete.", "A coupling's neighbours are the number of such pairs that an atom of its first site has, on average.", "With the same couplings, quantum spins S would have mean-field and Curie–Weiss temperatures (S + 1)/S times as large as these classical ones.", "On Cu, r²SCAN's magnons are probably too high, as Sr₂CuO₂Cl₂'s are by over half.", "An element's sites are numbered as they come in the structure.", "The remaining notes are on the crystal's structure and ground state.", "In our tests on ten oxides and oxychlorides of divalent Cu, the gap in r²SCAN with a U missed measured ones by 0.4 eV on average, and was from 1.0 too narrow to 0.4 too wide.", "r²SCAN+U can choose the wrong magnetic order, or give one to a crystal that really has none."], "caution": "Some of these results are doubtful; see the notes after them.", "values": {"neel_temperature_K": 187, "mean_field_temperature_K": 354, "curie_weiss_temperature_K": -175, "model_keeps_the_order": true, "magnon_bandwidth_meV": null, "mean_spins_with_what_they_induce_μB": {"Cu1": 0.72, "Cu2": 0.71}, "chief_couplings": [{"pair": "Cu1–Cu2", "distance_Å": 3.92, "neighbours": 2, "spins": "opposed", "J_meV": -13.6}, {"pair": "Cu1–Cu2", "distance_Å": 5.55, "neighbours": 4, "spins": "parallel", "J_meV": 5.4}, {"pair": "Cu1–Cu2", "distance_Å": 8.78, "neighbours": 4, "spins": "opposed", "J_meV": -0.7}, {"pair": "Cu1–Cu1", "distance_Å": 3.93, "neighbours": 2, "spins": "opposed", "J_meV": -17.2}, {"pair": "Cu2–Cu2", "distance_Å": 3.93, "neighbours": 2, "spins": "opposed", "J_meV": -19.9}, {"pair": "Cu2–Cu2", "distance_Å": 8.63, "neighbours": 2, "spins": "parallel", "J_meV": -0.02}]}, "structure": {"cell": {"a": 7.847, "b": 7.853, "c": 8.632, "beta": 91.67}, "sites": [["La", "2e", 0.2087, 0.25, 0.2394], ["La", "2e", 0.229, 0.25, 0.8049], ["La", "2e", 0.719, 0.25, 0.2292], ["La", "2e", 0.7163, 0.25, 0.7916], ["Cu", "2a", 0, 0, 0], ["Cu", "2b", 0.5, 0, 0], ["Zr", "2c", 0, 0, 0.5], ["Zr", "2d", 0.5, 0, 0.5], ["O", "2e", 0.0826, 0.25, 0.5395], ["O", "2e", 0.4706, 0.25, 0.4133], ["O", "2e", 0.5298, 0.25, 0.0136], ["O", "2e", 0.9692, 0.25, 0.9657], ["O", "4f", 0.0523, 0.5565, 0.7314], ["O", "4f", 0.2486, 0.5533, 0.4289], ["O", "4f", 0.2508, 0.0328, 0.0428], ["O", "4f", 0.4381, 0.0539, 0.7274]], "relaxed_in": "r²SCAN+U (U = 3 eV on Cu)", "starting_structure": "a calculated one from the Materials Project"}, "ground_state": {"method": "r²SCAN+U", "program": "dft", "energy_above_hull_meV_per_atom": 24, "magnetic_order": "antiferromagnetic"}, "notes_on_the_results": {"notes": ["In this calculation it is an insulator.", "All of one atom's couplings add up to: Cu1 +88.4, Cu2 +94.2 meV. In such a sum each counts as positive where it favours this order. The model fades them out between 7 and 14 Å, and each sum is of the faded ones, though the chief couplings are given whole. In the model, parallel spins lie 68 meV per spin above this order, with the structure held.", "Cooled in UppASD, the model ends in another collinear order, 0.13 meV per spin below this order. That gain is only 0.3% of the cooled state's energy. In that state the Cu2–Cu2 pairs at 8.63 Å that are parallel in this order have a mean cosine of −1.00, and the Cu1–Cu2 pairs at 10.17 Å that are parallel in this order have a mean cosine of −1.00. It differs only in how its layers are stacked, so it counts as the same.", "In one direction its order has next to no stiffness, since its layers or chains are hardly coupled or since couplings cancel, and a lone layer or chain of such spins never quite orders. So the Monte Carlo's figure is only an estimate: the temperature at which the order spreads across the finite sample that was simulated, or across one of its layers. Whether and where the real crystal orders would depend on its anisotropy and on quantum fluctuations, which are left out.", "Since this order isn't stable in the model, it has no magnons."]}, "run_times": {"this_property": ["r²SCAN single point (40 atoms, 36 k-points, spin-polarised, light settings): 41 s on 16 vCPUs (Intel Xeon).", "r²SCAN single point with exchange couplings (40 atoms, 54 k-points, spin-polarised): 16 min on 32 vCPUs (Intel Xeon).", "UppASD, classical Heisenberg Monte Carlo temperature scan with the model's ground state (4 spins and 164 couplings per cell, supercells of some thousands of spins): 2.1 min on 16 vCPUs (Intel Xeon).", "Together these used 9.4 vCPU-hours."]}}